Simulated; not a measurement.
{"formula": "La3Al2CrO9", "space_group": "P-3m1", "property": "lattice thermal conductivity", "of": {"temperature_K": 300}, "method": {"name": "harmonic phonons by finite displacements in r²SCAN+U", "program": "Our DFT code for the forces and phonopy 4.13 for the interpolation, with our own scripts for the force constants and sums", "known_error": "In our tests of r²SCAN, 11 of 136 crystals with a measured structure had an imaginary mode, and in 7 crystals whose lowest mode was at 20i to 73i cm⁻¹, VASP's lay within 9 cm⁻¹ of it."}, "notes": ["Its magnetic state has less symmetry than its space group, as has any distortion that comes with it, which can split modes, and where it makes two kinds of one named point, the softer is listed.", "The remaining notes are on the crystal's structure and ground state.", "In our tests on oxides, the gap in r²SCAN with a U missed measured ones by 0.5 eV on average, and was about as often too wide as too narrow.", "r²SCAN+U can choose the wrong magnetic order, or give one to a crystal that really has none."], "caution": "Some of these results are doubtful; see the notes after them.", "structure": {"cell": {"a": 5.396, "c": 6.615}, "sites": [["La", "1a", 0, 0, 0], ["La", "2d", "1/3", "2/3", 0.3344], ["Al", "2d", "1/3", "2/3", 0.8379], ["Cr", "1b", 0, 0, 0.5], ["O", "3e", 0.5, 0, 0], ["O", "6i", 0.1699, 0.8301, 0.6714]], "relaxed_in": "r²SCAN+U (U = 1 eV on Cr)", "starting_structure": "a calculated one from the Alexandria database"}, "values": {"conductivity_W_per_m_K": null}, "ground_state": {"method": "r²SCAN+U", "program": "our DFT code", "energy_above_hull_meV_per_atom": 16, "magnetic_order": "antiferromagnetic"}, "notes_on_the_results": {"notes": ["No conductivity was calculated, since the Boltzmann equation needs every phonon to be real.", "There are imaginary modes at 3 of the 6 wavevectors that were calculated. The lowest calculated mode is 149i cm⁻¹ at A. It has 100% of its kinetic energy on O. O moves furthest. So the crystal would distort at 0 K, unless zero-point motion prevents it. Heat can make such a structure stable, which harmonic phonons can't show."]}, "run_times": {"this_property": ["Our DFT code, r²SCAN+U single point, 130 runs (spin-polarised): from 27 s (30 atoms, 64 k-points) to 2.8 min (60 atoms, 32 k-points) on 16 vCPUs (AMD EPYC), summing to 1.7 h.", "Our DFT code, PBEsol+U single point (30 atoms, 36 k-points, spin-polarised): 19 s on 4 vCPUs (AMD EPYC).", "Our DFT code, PBEsol+U single point (30 atoms, 135 k-points, spin-polarised): 11 s on 16 vCPUs (AMD EPYC).", "Our DFT code, PBEsol+U relaxation (30 atoms, 36 k-points, spin-polarised, 5 steps): 13 s on 16 vCPUs (AMD EPYC).", "Our DFT code, PBEsol+U single point with band energies, 2 runs (30 atoms, 135 k-points, spin-polarised): 17 s (bands at 15 k-points) and 49 s (bands at 81 k-points) on 16 vCPUs (AMD EPYC).", "Our DFT code, PBEsol+U DFPT permittivity and Born charges with their ground state (30 atoms, 45 k-points, further k-points of its own for the field's response, spin-polarised): 66 s on 16 vCPUs (AMD EPYC).", "phonopy, phonon spectrum and thermal properties from given force constants (15 atoms): 6 s on 4 vCPUs (AMD EPYC).", "phonopy, phonon density of states from given force constants (15 atoms): 3 s on 4 vCPUs (AMD EPYC).", "Together these used 28 vCPU-hours."]}}